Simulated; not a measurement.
{"formula": "CdZnS2", "space_group": "P-4m2", "property": "point defect", "of": {"defect": "interstitial H"}, "method": {"name": "r²SCAN supercell at one k-point, searched from several starting structures in PBEsol, corrected for its size, and set against HSE06's band edges", "program": "VASP 6.6.1, with our DFT code for the band edges and the permittivity, and pydefect 0.10.1 for the correction", "known_error": "Hydrogen's levels were 0.07 eV from measured ones on average in eight semiconductors; formation energies were 0.5 eV off for Schottky and Frenkel pairs, nearly all in halides, and a like calculation of neutral oxygen vacancies was 0.8 eV off."}, "notes": ["Charges from +1 to −1 were calculated, in a supercell of 48 atoms whose images lie 10.5 Å apart. There, at one k-point, VASP relaxed ten defect structures with PBEsol, and then, with r²SCAN, the best at each charge that the defect held. A relaxation stops, often at its first step in the second functional, once it is predicted to gain under 4 meV more in the first or 8 meV in the second, and that gain is counted. One that runs out of steps may have up to 50 meV left. The size correction (after Kumagai and Oba) uses a static permittivity of 8.8 to 9.1 by axis.", "H₂ is taken as no richer than at 1000 K and 1 bar, and all else is at 0 K. Steam and hydrogen's other gaseous compounds are counted only as solids at 0 K, so in a crystal that hydrogen reduces easily the true formation energy is higher.", "Only a few of its possible places were calculated, so a lower one may have been missed. Only the nearest neighbours are listed, so longer bonds may be left out. HSE06 often makes so wide a gap too narrow, by a few tenths of an eV or, in the widest, by over 2 eV, so levels may lie further from one edge or both than is given, and one just inside the true gap may be missed. The edges' error also passes into the formation energies of charged states, and of those with a shallow or localised carrier.", "The remaining notes are on the crystal's structure and ground state.", "The gap in r²SCAN is typically 20 to 30% too narrow, by our tests."], "values": {"host_band_gap_eV": 2.54, "stable_charges": [1, -1], "transition_levels": [{"charges": "+1/-1", "above_valence_band_eV": 2.04, "below_conduction_band_eV": 0.5}], "formation_energy_with_fermi_level_at_valence_band_top_eV": {"+1": 0.23, "-1": 4.31}, "formation_energy_with_fermi_level_in_mid_gap_eV": 1.5, "growth_for_these_energies": {"favours_the_defect": "most", "chemical_potentials_from_elements_at_0_K_eV": {"H": -0.71}, "in_equilibrium_with": ["H₂ gas at 1000 K and 1 bar"]}}, "structure": {"cell": {"a": 3.953, "c": 5.709}, "sites": [["Cd", "1a", 0, 0, 0], ["Zn", "1c", 0.5, 0.5, 0.5], ["S", "2g", 0, 0.5, 0.276]], "relaxed_in": "r²SCAN", "starting_structure": "a calculated one from the Materials Project"}, "ground_state": {"method": "r²SCAN", "program": "our DFT code", "energy_above_hull_meV_per_atom": 20, "magnetic_order": "none"}, "notes_on_the_results": {"notes": ["Aligned by the mean electrostatic potential, HSE06's valence-band top lies 0.42 eV below r²SCAN's, and its conduction-band bottom 0.20 eV above r²SCAN's, whose gap is 1.92 eV with the supercell's settings. Unless it is said below, a deep level stays put while those edges move, so its depth changes by that edge's shift.", "The level (+1/−1) takes more than one electron at once (negative U), and there the charge 0 lies 0.28 eV higher.", "At a charge of +1, it has 1 S at 1.32 Å, and one Zn atom has moved 0.8 Å away from it. At a charge of −1, it has 1 Zn at 1.72 Å and 2 Cd at 2.17 Å, and one Zn atom has moved 0.7 Å towards it.", "The following capture's numbers are only for information, and aren't settled, since one of its two states is never stable. At a charge of 0 the defect can capture a hole from the valence-band top, which frees 2.32 eV. The atoms then move, by 4.3 amu^½ Å in mass-weighted distance, and give 1.27 eV to phonons, so the emission peaks at 1.05 eV. Of that relaxation, 0.14 eV is the correction for the cell's size, mostly for the ions' polarisation beyond it. The motion and its forces are only those within the cell. By the forces that set off that motion, the phonons' mean energy is 138 meV, and so the Huang–Rhys factor is 9.2. That makes the band 0.99 eV wide at half its height in the cold, and 0.99 eV at 300 K. The two states' parabolas cross 0.22 eV up, which is the classical barrier to capture without light. Any error in HSE06's gap passes into these energies. This capture is at the level (+1/0), 2.32 eV above the valence-band top and 0.22 eV below the conduction-band bottom. That isn't among the levels above, since the state at a charge of 0 misses being stable by 0.28 eV where it comes nearest. In that state the electron traps itself. 34% of its orbital is on one S, with 23% on one Zn and 13% on one H nearby. The S's bond to H, of 1.32 Å, lengthens by 0.35 Å, its bond to Zn, of 2.40 Å, shortens by 0.09 Å, and its 2 bonds to Cd, of 2.60 Å, shorten by 0.08 Å. The S moves 0.24 Å relative to those neighbours.", "With the Fermi level at the valence-band top, the formation energy is 2.55 eV at a charge of 0. By these runs that charge is never stable.", "The remaining notes are on the crystal's structure and ground state.", "Another structure of this formula, one built by analogy in space group I-42d, lies 12 meV per atom below the crystal."]}, "run_times": {"this_property": ["Our DFT code, r²SCAN single point (4 atoms, 96 k-points): 2 s on 4 vCPUs (Intel Xeon).", "Our DFT code, HSE06 single point (4 atoms, 108 k-points): 6 s on 16 vCPUs (Intel Xeon).", "Our DFT code, r²SCAN single point with band energies (4 atoms, 216 k-points, bands at 4 k-points): 4 s on 4 vCPUs (Intel Xeon).", "Our DFT code, r²SCAN DFPT Γ-point phonons, permittivity and Born charges with their ground state (4 atoms, 150 k-points, 600-point k-mesh for the field's response in a reduced basis): 1.7 min on 4 vCPUs (Intel Xeon).", "pydefect, finite-size charge corrections, 14 runs: 2 to 4 s each on 4 vCPUs, summing to 37 s.", "Its runs, timed or not, include those on the perfect crystal, and any on an element, but not those behind its hull of competing phases."]}}